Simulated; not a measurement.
{"material": "amorphous Hf₆₆Si₂₁Al₁₃ oxynitride with 10% N", "nominal_atomic_percent": {"Al": 4.57, "Hf": 23.22, "N": 6.48, "O": 58.34, "Si": 7.39}, "how_its_cells_were_made": "The learned potential PET-MAD-S 1.6 cooled 6 melts of about 100 atoms (starting temperature 4100 to 4400 K) at 89 to 97 K/ps, with its pressure corrected to DFT's, to 45% of their starting temperature, and then to 300 K in a few ps. VASP, in r²SCAN+rVV10 without spin, then relaxed each glass's atoms and volume at 0 K. Springs kept the hot anions from pairing. So fast a quench leaves more disorder than a real glass has, and the composition may really crystallise or unmix.", "cells": 6, "density": {"method": "The volume that VASP's r²SCAN+rVV10 gave after the learned potential's quench.", "known_error": "It was 4% from the measured density (root mean square) in 45 oxide glasses and dense films.", "g_per_cm3": 7.54}, "thermal_conductivity": {"method": "Calculated by the harmonic theory of Allen and Feldman, in r²SCAN+rVV10 without spin, by our plane-wave PAW DFT code. That relaxed each cell's atoms again at its volume, to 0.003 eV/Å, and found its force constants by perturbation theory, at 500 eV and Γ. They were interpolated to 4×4×4 wavevectors, with the long-ranged forces of the Born charges. A mode's diffusivity sums its couplings to the others by the heat flux, and we gave that sum's delta function a Gaussian's standard deviation of 1.2 to 1.3 meV, which is four spacings of the lower half of the modes. The modes have Bose–Einstein statistics, and the structure is frozen at every temperature. Anharmonicity, the long free paths of sound waves, any electrons' heat and a film's interfaces are left out.", "known_error": "It usually reads low, and it failed its check on films. For about 55 bulk oxide glasses at room temperature, it gave a median 0.8 of the measured value, and 0.65 to 1.1 for eight in ten. About a quarter of those were measured as diffusivities, which we multiplied by our own heat capacities. For 19 oxide and nitride films the median was 0.8 too, but that range was 0.5 to 1.6, and it predicted the changes between one laboratory's films no better than assuming none. In–Zn and In–Ga–Zn oxides read 0.45 to 0.75, and no oxide of Hf or Zr could be checked. Other temperatures are nearly unchecked, and the cold values can be much lower still, as Si₃N₄'s was at 100 K.", "numerical_tests": "In tests on three to fourteen oxide cells each, other k-points, a higher cutoff or HSE06 moved the value at 300 K by under 2%. Twice the atoms moved Al₂O₃'s by 2%, and SiO₂'s by −1 ± 8%. VASP's force constants, with our own sum, agreed within 3% in two cells.", "at_300_k_w_per_m_k": 0.753, "its_standard_error_over_the_cells": 0.02, "by_cell_at_300_k_w_per_m_k": {"1": 0.686, "2": 0.704, "3": 0.745, "4": 0.812, "5": 0.764, "6": 0.809}, "thermal_diffusivity_at_300_k_mm2_per_s": 0.312, "by_temperature_w_per_m_k": {"100 K": 0.362, "150 K": 0.503, "200 K": 0.612, "250 K": 0.693, "300 K": 0.753, "400 K": 0.831, "500 K": 0.875, "600 K": 0.903}}, "minimum_thermal_conductivity": {"method": "Cahill and Pohl's formula, for comparison, with the speeds of sound from Voigt's averages of VASP's r²SCAN+rVV10 elastic constants. For those a learned potential proposed how the ions follow a strain.", "known_error": "For about 75 oxides and nitrides, the value at 300 K was a median 1.0 times the measured one, and 0.7 to 1.6 for eight in ten. Such cells' Young's moduli average about a fifth under the measured ones, so the speeds are probably a tenth low.", "longitudinal_and_transverse_speeds_km_per_s": [5.03, 2.66], "at_300_k_w_per_m_k": 0.97, "at_high_temperature_w_per_m_k": 1.1}, "thermodynamics": {"method": "Our harmonic sums over the same r²SCAN+rVV10 modes of our DFT code, at constant volume.", "known_error": "They weren't checked against measurements. They leave out anharmonicity, expansion, the glass transition and the configurational entropy.", "heat_capacity_j_per_g_k": {"100 K": 0.127, "150 K": 0.193, "200 K": 0.246, "250 K": 0.288, "300 K": 0.32, "400 K": 0.364, "500 K": 0.39, "600 K": 0.407}, "vibrational_entropy_at_300_k_j_per_k_and_mole_of_atoms": 18.1, "zero_point_energy_mev_per_atom": 78.2}, "vibrations": {"method": "Our sums over the same harmonic r²SCAN+rVV10 modes and Allen–Feldman diffusivities of our DFT code, with the cells pooled. A participation ratio is 1 where all atoms share a mode's energy equally.", "known_error": "They weren't checked against measurements. In four cells of various glasses, VASP's wavenumbers agreed within about 5 cm⁻¹ (root mean square). So small a cell describes the lowest band poorly, and overstates a localised mode's participation ratio.", "columns": ["per cent of the modes", "their mean diffusivity in mm²/s", "per cent of the conductivity at 300 K", "their mean participation ratio at Γ", "per cent of the infrared intensity at Γ, by the Born charges of every cell"], "by_wavenumber_per_cm": {"0 to 100": [8.6, 0.533, 20.5, 0.2, 0.8], "100 to 200": [16.7, 0.345, 24.9, 0.27, 4.1], "200 to 300": [14.0, 0.27, 15.3, 0.37, 12.1], "300 to 400": [12.8, 0.274, 12.6, 0.36, 14.7], "400 to 500": [12.7, 0.277, 11.0, 0.34, 16.8], "500 to 600": [11.3, 0.269, 8.0, 0.31, 16.7], "600 to 700": [7.6, 0.27, 4.5, 0.24, 8.6], "700 to 800": [5.4, 0.188, 1.7, 0.16, 5.8], "800 to 900": [4.4, 0.133, 0.8, 0.1, 7.2], "900 to 1000": [4.2, 0.129, 0.5, 0.09, 7.6], "1000 to 1100": [1.9, 0.113, 0.2, 0.05, 4.4], "1100 to 1200": [0.4, 0.046, 0.0, 0.02, 1.3]}}, "dielectric_response": {"method": "Perturbation theory in r²SCAN+rVV10 by our DFT code, on a shifted 2×2×2 mesh, with the ions' part from the harmonic modes at Γ. One soft mode can dominate that part in a cell, so these are medians over every cell.", "known_error": "These weren't themselves checked against measurements. In 356 oxide cells both constants were a median 2% above those of a method in VASP, whose static constant erred by about 25% against measured oxides. That one was 1.6 to 1.8 times too high for five of nine films with much La or Zr, and only 0.4 to 0.6 of the four highest measured constants, those of Nb₂O₅, SrTa₂O₆, LaLuO₃ and a bismuth borate.", "electronic_dielectric_constant": 4.04, "static_dielectric_constant": 15.9, "mean_born_charges_e": {"Al": 3.03, "Hf": 4.8, "N": -2.81, "O": -2.28, "Si": 3.49}}, "run_times": ["r²SCAN+rVV10 relaxation, perturbation theory with a field and Allen–Feldman sums in our DFT code, 6 runs (97 to 102 atoms): 665 to 854 s each on 16 vCPUs (AMD EPYC)."]}